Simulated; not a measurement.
{"formula": "ZnS", "space_group": "P3m1", "property": "spin–orbit splittings at the band edges", "method": {"name": "r²SCAN with spin–orbit coupling", "program": "dft", "known_error": "In our tests on 11 semiconductors with no atom heavier than tellurium, r²SCAN's split-off energies were typically 5% under the measured ones (in Carrier and Wei, arXiv:cond-mat/0403409), while its gaps are usually too narrow, and its spin splittings have had only one test against measurement (Sakano et al., arXiv:1205.3005)."}, "notes": ["The bands, and so the gap, were made self-consistent with spin–orbit coupling, with no atom moved.", "The remaining notes are on the crystal's structure and ground state.", "The gap in r²SCAN is typically 20 to 30% too narrow, by our tests."], "values": {"r²SCAN_gap_without_the_coupling_eV": 2.72, "r²SCAN_gap_with_the_coupling_eV": 2.7, "valence_top_at": "Γ", "conduction_bottom_at": "Γ", "valence_spin_splitting_meV": 0, "valence_spin_splitting_coefficient_α_eV_Å": "under 0.05", "conduction_spin_splitting_meV": 0, "conduction_spin_splitting_coefficient_α_eV_Å": "under 0.05"}, "measured": ["Measured on ZnS (sphalerite, F-43m): band gap 3.54 eV (298 K).", "Measured on ZnS (sphalerite, F-43m): band gap 3.6 eV.", "Measured on ZnS (zincblende, F-43m): band gap 3.68 eV (300 K)."], "structure": {"cell": {"a": 3.81, "c": 56.043}, "sites": [["Zn", "1a", 0, 0, 0], ["Zn", "1a", 0, 0, 0.1112], ["Zn", "1a", 0, 0, 0.2778], ["Zn", "1a", 0, 0, 0.389], ["Zn", "1a", 0, 0, 0.5555], ["Zn", "1a", 0, 0, 0.6667], ["Zn", "1a", 0, 0, 0.8334], ["Zn", "1b", "1/3", "2/3", 0.0556], ["Zn", "1b", "1/3", "2/3", 0.2222], ["Zn", "1b", "1/3", "2/3", 0.4445], ["Zn", "1b", "1/3", "2/3", 0.6111], ["Zn", "1b", "1/3", "2/3", 0.7778], ["Zn", "1b", "1/3", "2/3", 0.889], ["Zn", "1c", "2/3", "1/3", 0.1667], ["Zn", "1c", "2/3", "1/3", 0.3334], ["Zn", "1c", "2/3", "1/3", 0.5], ["Zn", "1c", "2/3", "1/3", 0.7222], ["Zn", "1c", "2/3", "1/3", 0.9445], ["S", "1a", 0, 0, 0.0416], ["S", "1a", 0, 0, 0.1528], ["S", "1a", 0, 0, 0.3194], ["S", "1a", 0, 0, 0.4306], ["S", "1a", 0, 0, 0.5972], ["S", "1a", 0, 0, 0.7084], ["S", "1a", 0, 0, 0.8751], ["S", "1b", "1/3", "2/3", 0.0973], ["S", "1b", "1/3", "2/3", 0.2639], ["S", "1b", "1/3", "2/3", 0.4861], ["S", "1b", "1/3", "2/3", 0.6528], ["S", "1b", "1/3", "2/3", 0.8194], ["S", "1b", "1/3", "2/3", 0.9306], ["S", "1c", "2/3", "1/3", 0.2084], ["S", "1c", "2/3", "1/3", 0.3751], ["S", "1c", "2/3", "1/3", 0.5416], ["S", "1c", "2/3", "1/3", 0.7639], ["S", "1c", "2/3", "1/3", 0.9861]], "relaxed_in": "r²SCAN", "starting_structure": "a calculated one from the Materials Project"}, "ground_state": {"method": "r²SCAN", "program": "dft", "energy_above_hull_meV_per_atom": 0, "magnetic_order": "none"}, "notes_on_the_results": {"notes": ["Without the coupling, the conduction edge at Γ has three levels within 225 meV. With it, the second pair of levels there lies 223 meV higher than the first, and the third 225 meV higher. The closest fit to one threefold level has a split-off energy of under 1 meV. That doesn't count as a value, since unrelated levels can fit so small an energy by chance.", "Without the coupling, the valence edge isn't a threefold level that lies clear of the other bands, so it gets no split-off energy.", "Spins at the valence edge: the band's two branches lie within 1 meV of each other. Near Γ they have no splitting that is linear in k, or one with a coefficient under 0.05 eV Å.", "Spins at the conduction edge: the band's two branches lie within 1 meV of each other. Near Γ they have no splitting that is linear in k, or one with a coefficient under 0.05 eV Å."]}, "run_times": {"this_property": ["r²SCAN+SOC single point with band energies (36 atoms, 36 k-points, with a search for the band edges over many further k-points): 3.4 min on 16 vCPUs (AMD EPYC)."]}}